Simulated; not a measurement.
{"formula": "Cu2AlBSe4", "space_group": "I-4", "property": "elastic stiffness", "method": {"name": "r²SCAN, from the stresses under strains of about 1% with the atoms relaxed, at 0 K", "program": "dft", "known_error": "In our tests of r²SCAN on semiconductors and insulators without moments, the bulk modulus was typically 6% from the measured one (167 crystals), and the shear modulus 4%, mostly too high (57)."}, "notes": ["The constants are the independent ones, in Voigt's notation, with x along a and y in the plane of a and b.", "The first three moduli are a polycrystal's, as Hill's means of Reuss's and Voigt's bounds, and they give the sound speeds and the Debye temperature. The hydrostatic bulk modulus is a single crystal's, in the limit of zero pressure. The minimum conductivity is Cahill's estimate of what vibrations alone would carry in the same solid fully disordered, at high temperature, and isn't the crystal's.", "An elastically stable crystal can still have unstable vibrations.", "The remaining notes are on the crystal's structure and ground state.", "r²SCAN puts Cu's and Ag's filled d levels too high, so such a compound's gap is typically 0.6 to 1.1 eV too narrow, and can close."], "values": {"bulk_modulus_GPa": 83.0, "shear_modulus_GPa": 40.1, "young_modulus_GPa": 104, "poisson_ratio": 0.29, "elastically_stable": true, "elastic_constants_GPa": {"C11": 117, "C12": 61.9, "C13": 67.0, "C33": 121, "C44": 52.7, "C66": 52.9, "C16": -0.6}, "density_g_per_cm3": 5.2, "hydrostatic_bulk_modulus_GPa": 83.0, "bulk_modulus_bounds_GPa": [83.0, 83.0], "shear_modulus_bounds_GPa": [37.8, 42.3], "universal_anisotropy_index": 0.6, "bulk_over_shear_modulus": 2.07, "young_moduli_along_x_y_z_GPa": [72.6, 72.6, 71.0], "linear_compressibilities_along_x_y_z_per_TPa": [4.25, 4.25, 3.56], "longitudinal_sound_speed_km_per_s": 5.12, "transverse_sound_speed_km_per_s": 2.78, "mean_sound_speed_km_per_s": 3.1, "debye_temperature_K": 344, "minimum_lattice_thermal_conductivity_W_per_m_K": 0.83}, "structure": {"cell": {"a": 5.424, "c": 10.442}, "sites": [["Cu", "2a", 0, 0, 0], ["Cu", "2c", 0, 0.5, 0.25], ["Al", "2b", 0, 0, 0.5], ["B", "2d", 0, 0.5, 0.75], ["Se", "8g", 0.222, 0.2754, 0.8645]], "relaxed_in": "r²SCAN", "starting_structure": "a calculated one from the Open Quantum Materials Database"}, "ground_state": {"method": "r²SCAN", "program": "dft", "energy_above_hull_meV_per_atom": 35, "magnetic_order": "none"}, "run_times": {"this_property": ["r²SCAN relaxation in a fixed cell for the elastic constants, 4 runs (8 atoms, 128 k-points): from 14 s (4 steps) to 21 s (5 steps) on 16 vCPUs (AMD EPYC), summing to 70 s.", "r²SCAN relaxation in a fixed cell for the elastic constants (8 atoms, 128 k-points, 1 step): 13 s on 4 vCPUs (AMD EPYC).", "Together these used 20 vCPU-minutes."]}}